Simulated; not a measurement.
{"formula": "HfS2", "space_group": "P-3m1", "property": "point defect", "of": {"defect": "F on S's site"}, "method": {"name": "r²SCAN+rVV10 supercell at one k-point, searched from several starting structures in PBEsol, corrected for its size, and set against HSE06's band edges", "program": "VASP 6.6.1, with our DFT code for the band edges and the permittivity, and pydefect 0.10.1 for the correction", "known_error": "Twenty donors' levels were 0.15 eV from measured ones on average, but the seven deeper than 0.1 eV were 0.4 off and the worst 1.4; formation energies were 0.5 eV off for Schottky and Frenkel pairs, nearly all in halides, and a like calculation of neutral oxygen vacancies was 0.8 eV off."}, "notes": ["Charges from +1 to −1 were calculated, in a supercell of 54 atoms whose images lie 10.9 Å apart. There, at one mean-value k-point, away from Γ, VASP relaxed eight defect structures with PBEsol, and then, with r²SCAN+rVV10, the best at each charge that the defect held. A relaxation stops, often at its first step in the second functional, once it is predicted to gain under 4 meV more in the first or 8 meV in the second, and that gain is counted. One that runs out of steps may have up to 50 meV left. The size correction (after Kumagai and Oba) uses a static permittivity of 5 to 36 by axis.", "Only the nearest neighbours are listed, so longer bonds may be left out.", "The remaining notes are on the crystal's structure and ground state.", "A crystal with this formula and space group has been made, but this one began from another, predicted structure, and needn't have the same arrangement of atoms.", "The gap in r²SCAN+rVV10 is typically 20 to 30% too narrow, by our tests."], "caution": "Some of these results are doubtful; see the notes after them.", "values": {"host_band_gap_eV": 1.86, "stable_charges": [1, 0], "further_charges_may_be_stable": true, "transition_levels": [{"charges": "+1/0", "above_valence_band_eV": 1.83, "below_conduction_band_eV": 0.02, "kind": "shallow donor"}], "formation_energy_with_fermi_level_at_valence_band_top_eV": {"+1": -0.66, "0": 1.18}, "formation_energy_with_fermi_level_in_mid_gap_eV": 0.27, "growth_for_these_energies": {"favours_the_defect": "most", "chemical_potentials_from_elements_at_0_K_eV": {"F": -4.73, "S": -1.87}, "in_equilibrium_with": ["solid HfF₄ (structure by analogy)", "solid Hf₅S₈ (structure by analogy)"]}}, "structure": {"cell": {"a": 3.63, "c": 5.88}, "sites": [["Hf", "1a", 0, 0, 0], ["S", "2d", "1/3", "2/3", 0.2446]], "relaxed_in": "r²SCAN+rVV10", "starting_structure": "a guess, made by putting other elements into another crystal's structure, and relaxing or resizing it with learned potentials"}, "ground_state": {"method": "r²SCAN+rVV10", "program": "our DFT code", "energy_above_hull_meV_per_atom": 0, "magnetic_order": "none"}, "notes_on_the_results": {"notes": ["Aligned by the mean electrostatic potential, HSE06's valence-band top lies 0.30 eV below r²SCAN+rVV10's, and its conduction-band bottom 0.20 eV above r²SCAN+rVV10's, whose gap is 1.35 eV with the supercell's settings. These values leave out spin–orbit coupling, which hardly changes the ground state's gap. Unless it is said below, a deep level stays put while those edges move, so its depth changes by that edge's shift.", "The level (+1/0) is shallow: no deeper state of its electron was found by a search that began in PBEsol, and a hydrogen-like model with a calculated band mass of 0.63 free-electron masses binds it by roughly 0.024 eV.", "At a charge of +1, it has 3 Hf at 2.31 to 2.34 Å, where S had 3 Hf at 2.54 Å, and lies 0.7 Å off the site.", "At a charge of −1 the extra electrons spread widely from each of the search's usual starting structures that settled in PBEsol, whose conduction band lies too low. So four distorted starting structures were relaxed again at a k-point where that band lies 0.26 eV higher. None gave a settled structure with those electrons localised in the gap. A DX centre isn't ruled out.", "F₂ is taken as no richer than at 1000 K and 1 bar, and all else is at 0 K. With the Fermi level less than 0.66 eV above the valence-band top its energy is below zero, so it would form until it had pushed the Fermi level back.", "The remaining notes are on the crystal's structure and ground state.", "The crystal's relaxation began in space group P-3m1 with 9 atoms in the primitive cell, and ended within 0.03 Å of a smaller cell in that group.", "Only estimates put some other structures of this formula higher, so one may still be lower. They rest on stored DFT results in our DFT code's r²SCAN, shifted by a fit to the scale of our DFT code's r²SCAN+rVV10. Only the shift depends on structures that a learned potential relaxed."]}, "run_times": {"this_property": ["Our DFT code, r²SCAN single point, 2 runs (3 atoms): 4 s (196 k-points) and 5 s (700 k-points) on 4 vCPUs (AMD EPYC).", "Our DFT code, r²SCAN single point with band energies, 3 runs (3 atoms): from 6 s (196 k-points, bands at 119 k-points) to 6 s (320 k-points, bands at 4 k-points) on 4 vCPUs (AMD EPYC), summing to 18 s.", "Our DFT code, HSE06 single point with band energies (3 atoms, 288 k-points, bands at 4 k-points): 49 s on 16 vCPUs (Intel Xeon).", "Our DFT code, r²SCAN DFPT Γ-point phonons, permittivity and Born charges with their ground state (3 atoms, 288 k-points, further k-points of its own for the field's response): 27 s on 4 vCPUs (AMD EPYC).", "pydefect, finite-size charge corrections, 10 runs: 2 to 3 s each on 4 vCPUs (AMD EPYC), summing to 27 s.", "Its runs, timed or not, include those on the perfect crystal, and any on an element, but not those behind its hull of competing phases."]}}